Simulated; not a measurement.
{"formula": "Sr3Mg2Ag4", "space_group": "C2/m", "property": "electric field gradients and quadrupole couplings", "method": {"name": "r²SCAN", "program": "dft", "known_error": "In our tests on 74 crystals, 83 quadrupole couplings of various elements lay typically 10% from the measured ones, and within 25% four times in five, though small ones can be far off."}, "notes": ["The gradients are for atoms at rest. Vzz is the tensor's principal value of largest size. A coupling is the size of eQVzz/h, for the isotope's tabulated quadrupole moment Q (Stone, IAEA, INDC(NDS)-0833, 2021). A site's number counts its element's sites in the structure's order."], "caution": "Some of these results are doubtful; see the notes after them.", "structure": {"cell": {"a": 11.502, "b": 4.684, "c": 9.479, "beta": 99.05}, "sites": [["Sr", "2a", 0, 0, 0], ["Sr", "4i", 0.3756, 0, 0.6176], ["Mg", "4i", 0.3191, 0, 0.2176], ["Ag", "4i", 0.0857, 0, 0.6341], ["Ag", "4i", 0.2685, 0, 0.9174]], "relaxed_in": "r²SCAN", "starting_structure": "a calculated one from the Alexandria database"}, "values": {"sites": {"Sr1": {"Vzz_1e21_V_per_m2": -4.62, "asymmetry": 0.5, "isotope": "87Sr", "quadrupole_coupling_size_MHz": 34.1, "highest_NQR_line_MHz": 5.56}, "Sr2": {"Vzz_1e21_V_per_m2": -2.34, "asymmetry": 0.84, "isotope": "87Sr", "quadrupole_coupling_size_MHz": 17.2, "highest_NQR_line_MHz": 2.7}, "Mg": {"Vzz_1e21_V_per_m2": 1.92, "asymmetry": 0.05, "Vzz_axis": "at 83° to its shortest bond (to Ag)", "isotope": "25Mg", "quadrupole_coupling_size_MHz": 9.24, "highest_NQR_line_MHz": 2.77}, "Ag1": {"Vzz_1e21_V_per_m2": 7.95, "asymmetry": 0.92}, "Ag2": {"Vzz_1e21_V_per_m2": 6.46, "asymmetry": 0.35}}}, "ground_state": {"method": "r²SCAN", "program": "dft", "energy_above_hull_meV_per_atom": 14, "magnetic_order": "none"}, "notes_on_the_results": {"notes": ["At Sr1, Sr2, Ag1 and Ag2, a coarser mesh of k-points may change the gradient by up to a quarter, or by 0.04 × 10²¹ V/m² where it is small.", "Where the asymmetry is near 1, Vzz's sign and axis say little."]}, "run_times": {"this_property": ["r²SCAN single point with electric field gradients, 2 runs (9 atoms): 23 s (784 k-points) and 35 s (1,620 k-points) on 16 vCPUs (AMD EPYC)."]}}